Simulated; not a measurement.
{"formula": "CsGdMnO3", "space_group": "Cmcm", "property": "orbital make-up of the electronic states", "method": {"name": "r²SCAN+U (U = 1.7 eV on Mn), with Löwdin's projections of the states", "program": "our DFT code", "known_error": "In our tests on eleven compounds of Cr to Ni, VASP's U, which acts on other orbitals than our DFT code's, gave the d states 1 to 9 points more of the valence edge, in one made the lowest empty state another band's, and moved the d states' centre up by up to 0.4 eV and the anion's p down by up to 0.6 in the five where those were compared, while another choice of orbitals often changes a share by 10 to 60% of itself."}, "notes": ["Our DFT code projects the states on free atoms' orbitals, made orthogonal by Löwdin's method, and our own script averages over energy, so counts and shares are approximate.", "A shell's centre is the mean energy of the middle 80% of its filled states, over all its element's atoms, and its marks are the means around their 10% and 90% points. Its count includes its share of the bonds, so a formally empty shell has one too.", "What a shell has below the lowest energy that is counted, as in the 2s bands of N, O and F, is left out, so its count can be short.", "r²SCAN puts Gd's filled 4f states about 3 eV too high, and its empty ones too low.", "Energies are from the valence-band top, and states are counted down to −12 eV, or −17 for Cs 5p. A shell may have gaps between its marks, so its centre is a mean and needn't be a level. Weight in a distant band can pull a mark far out, and the centre too.", "The U lowers the filled states of the shell that it acts on and raises the empty ones, so these figures depend on its size.", "The shares of the highest filled and the lowest empty state are means over any states that are degenerate with them. Those within 0.3 eV can differ, since a flatter band nearby can outweigh that state.", "The rest of the states lies in shells that aren't named, such as most elements' outer s, or in no orbital, as between the atoms. At the lowest empty state it is so large that the named shells are a poor description. Most metals' empty p shells aren't projected on, so their neighbours' counts and shares take in part of that weight.", "The empty d shell of Cs isn't projected on, so the other atoms' shares take in part of that weight.", "The d shell of Gd is wide enough to take in part of the neighbours' states, so its weight in the filled states can be too high.", "These states are calculated without spin–orbit coupling, which would split Cs 5p and Gd 4f.", "The remaining notes are on the crystal's structure and ground state.", "In our tests on oxides, the gap in r²SCAN with a U missed measured ones by 0.5 eV on average, and was about as often too wide as too narrow.", "r²SCAN+U can choose the wrong magnetic order, or give one to a crystal that really has none."], "structure": {"cell": {"a": 3.635, "b": 13.737, "c": 9.34}, "sites": [["Cs", "4c", 0, 0.29, 0.25], ["Gd", "4a", 0, 0, 0], ["Mn", "4c", 0, 0.567, 0.25], ["O", "4c", 0, 0.9802, 0.25], ["O", "8f", 0, 0.3978, 0.5469]], "relaxed_in": "r²SCAN+U (U = 1.7 eV on Mn)", "starting_structure": "a calculated one from the Open Quantum Materials Database"}, "values": {"filled_shells": {"Cs 5p": {"electrons_per_atom": 5.9, "centre_eV": -8.94, "lower_mark_eV": -9.7, "upper_mark_eV": -8.4}, "Gd 5d": {"electrons_per_atom": 1.3, "centre_eV": -3.53, "lower_mark_eV": -5.0, "upper_mark_eV": -2.1}, "Gd 4f": {"electrons_per_atom": 7.1, "centre_eV": -3.39, "lower_mark_eV": -3.7, "upper_mark_eV": -2.6}, "Mn 3d": {"electrons_per_atom": 5.2, "centre_eV": -3.21, "lower_mark_eV": -4.8, "upper_mark_eV": -0.8}, "O 2p": {"electrons_per_atom": 5.1, "centre_eV": -2.95, "lower_mark_eV": -4.5, "upper_mark_eV": -1.3}}, "shares_within_0.3_eV_of_the_valence_band_top_percent": {"O 2p": 50, "Mn 3d": 39, "Gd 4f": 1, "Gd 5d": 1, "the rest": 10}, "shares_within_0.3_eV_of_the_conduction_band_bottom_percent": {"Gd 5d": 38, "Mn 3d": 25, "O 2p": 6, "the rest": 31}, "shares_of_the_highest_filled_state_percent": {"O 2p": 50, "Mn 3d": 40, "Gd 5d": 1, "the rest": 9}, "shares_of_the_lowest_empty_state_percent": {"Mn 3d": 11, "O 2p": 4, "Gd 5d": 1, "the rest": 84}}, "ground_state": {"method": "r²SCAN+U", "program": "our DFT code", "energy_above_hull_meV_per_atom": 54, "magnetic_order": "antiferromagnetic"}, "notes_on_the_results": {"notes": ["The highest energy at which Cs 5p holds most of the states is −8.10 eV, and the next band begins 2.85 eV above that."]}, "run_times": {"this_property": ["Our DFT code, r²SCAN+U single point with density of states (24 atoms, 63 k-points, 360-point k-mesh for the density of states, spin-polarised): 3.3 min on 16 vCPUs (Intel Xeon)."]}}